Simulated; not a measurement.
{"formula": "Sr2Si5N8", "space_group": "Pmn2_1", "property": "relaxed structure and ground state", "method": {"name": "LDA", "program": "dft", "in_general": "The crystal is relaxed with density functional theory in a plane-wave PAW code, using LDA, the local density approximation, with spin. DFT starts from a learned potential's guess (PET-MAD or PET-OMat) where that lies near the starting structure, and from the starting structure too where the guess goes far. A few collinear magnetic orders are tried wherever a moment survives, and the relaxation keeps the starting symmetry unless such an order lowers it. All this is at 0 K, for perfectly ordered crystals, without zero-point energy, spin–orbit coupling, a Hubbard U or long-range dispersion forces.", "caveats": ["Its PAW files were made for PBE, and in tests two programs' LDA formation energies typically differed by 0.01 eV per atom, and by 0.02 in oxides."]}, "structure": {"cell": {"a": 5.658, "b": 6.777, "c": 9.269}, "sites": [["Sr", "2a", 0, 0.117, 0], ["Sr", "2a", 0, 0.1272, 0.3679], ["Si", "2a", 0, 0.5801, 0.9072], ["Si", "2a", 0, 0.5983, 0.4656], ["Si", "2a", 0, 0.9453, 0.6908], ["Si", "4b", 0.2476, 0.6674, 0.185], ["N", "2a", 0, 0.4128, 0.5941], ["N", "2a", 0, 0.5719, 0.0964], ["N", "2a", 0, 0.8114, 0.8478], ["N", "2a", 0, 0.8273, 0.5286], ["N", "4b", 0.2503, 0.0857, 0.6964], ["N", "4b", 0.2497, 0.5562, 0.3569]], "relaxed_in": "LDA", "starting_structure": "a calculated one from the Materials Project", "before_relaxation": {"space_group": "Pmn2_1", "cell": {"a": 5.708, "b": 6.839, "c": 9.331}, "sites": [["Sr", "2a", 0, 0.1175, 0], ["Sr", "2a", 0, 0.1288, 0.3683], ["Si", "2a", 0, 0.5801, 0.907], ["Si", "2a", 0, 0.5981, 0.4662], ["Si", "2a", 0, 0.9453, 0.6907], ["Si", "4b", 0.2483, 0.6672, 0.1852], ["N", "2a", 0, 0.4141, 0.5949], ["N", "2a", 0, 0.5747, 0.0964], ["N", "2a", 0, 0.8091, 0.8459], ["N", "2a", 0, 0.8251, 0.5301], ["N", "4b", 0.247, 0.0873, 0.6963], ["N", "4b", 0.2494, 0.5559, 0.3571]]}}, "values": {"volume_Å3_per_atom": 11.85, "density_g_per_cm3": 4.0, "formation_energy_eV_per_atom": -1.531, "band_gap_eV": 3.18, "least_direct_gap_eV": 3.21, "magnetic_order": "none"}, "notes_on_the_results": {"notes": ["Relaxed Sr₂Si₅N₈: space group Pmn2_1, 30 atoms in the primitive cell, 11.85 Å³ per atom, 4.00 g/cm³", "Neighbours: Sr1 has 10 N at 2.51 to 3.21 Å and 1 Si at 3.09 Å [1 more N at 3.80 Å]. Sr2 has 8 N (6 at 2.52 to 2.87 and 2 at 3.23 Å) and 4 Si (1 at 3.24, 2 at 3.31 and 1 at 3.32 Å) [2 more N at 3.37 Å]. Si1, Si2 and Si3 have 4 N at 1.66 to 1.76 Å [SiN₄ tetrahedron, angles 104 to 120°]. Si4 has 4 N (1 at 1.68, 2 at 1.75 and 1 at 1.76 Å) [SiN₄ tetrahedron, angles 106 to 114°]. N1 has 3 Si (1 at 1.73 and 2 at 1.75 Å) and 1 Sr at 2.85 Å. N2 has 3 Si (2 at 1.75 and 1 at 1.76 Å) and 1 Sr at 3.21 Å. N3 and N4 have 2 Si at 1.66 to 1.72 Å (139 to 141° apart) and 3 Sr (1 at 2.51 to 2.52 and 2 at 2.87 Å). N5 has 2 Si at 1.68 and 1.71 Å (124° apart) and 3 Sr (1 at 2.57, 1 at 2.68 and 1 at 3.16 Å). N6 has 3 Si (1 at 1.75 and 2 at 1.76 Å) and 2 Sr at 2.94 and 3.23 Å. The shortest Si–Si distance is 2.80 Å and Sr–Sr 3.41 Å.", "Formation energy: −1.531 eV per atom, from fcc Sr (space group Fm-3m), Si (space group Fd-3m) and N₂ molecules.", "Magnetism: no moments survive from a start with parallel spins.", "Band gap (LDA): 3.18 eV, indirect, from a point near k = (0, 0.2, 0) to Γ. At their nearest, the two edges' k-points lie 0.19 Å⁻¹ apart. The least direct gap is 3.21 eV, at Γ. Here k is in the reciprocal axes of the conventional cell."]}, "run_times": {"this_calculation": ["LDA single point, 2 runs (30 atoms): 31 s (120 k-points) and 47 s (36 k-points, spin-polarised) on 4 vCPUs (AMD EPYC).", "LDA relaxation (30 atoms, 36 k-points, 6 steps): 15 s on 16 vCPUs (AMD EPYC).", "LDA single point with band energies (30 atoms, 36 k-points, bands at 56 k-points): 13 s on 16 vCPUs (AMD EPYC).", "LDA single point with band energies (30 atoms, 36 k-points, bands at 13 k-points): 16 s on 4 vCPUs (AMD EPYC).", "Together these used 14 vCPU-minutes."]}}